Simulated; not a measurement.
{"formula": "CuAlTeS", "space_group": "I-42d", "property": "random alloy", "of": {"alloy": "CuAl(Te1-xSx)2", "x": 0.5}, "method": {"name": "r²SCAN+rVV10 on a special quasirandom cell of 96 atoms, at 0 K and without the entropy of mixing; the gap is HSE06's without spin–orbit coupling, self-consistent on one k-point, plus what a dense mesh adds in the end members, and with degenerate band edges averaged", "program": "The DFT code, and icet 4.0 for the arrangement", "known_error": "In our tests on 14 alloys of tetrahedral semiconductors, the gap (with spin–orbit coupling, where that was calculated) was on average 0.2 eV narrower than the measured one (mostly at low temperature)."}, "notes": ["The distances are means over each shared site's 4 nearest atoms.", "The formation energy is relative to fcc Cu, fcc Al, trigonal Te and orthorhombic S₈."], "caution": "Some of these results are doubtful; see the notes after them.", "values": {"band_gap_eV": 2.11, "band_gap_with_spin_orbit_eV": 2.04, "gap_type": null, "bowing_at_this_x_eV": null, "end_members_gaps_in_this_structure_eV": {"CuAlTe2": 2.27, "CuAlS2": 3.14}, "mixing_energy_meV_per_atom": 56.2, "interaction_parameter_eV_per_shared_site": 0.449, "formation_energy_eV_per_atom": -0.627, "density_g_per_cm3": 4.67, "volume_Å3_per_atom": 22.26, "volume_above_vegards_law_percent": -0.2, "mean_nearest_neighbour_distances_Å": {"Cu–Te": 2.57, "Cu–S": 2.33, "Al–Te": 2.59, "Al–S": 2.3}}, "structure": {"cell": {"a": 5.645, "c": 11.176}, "sites": [["Cu", "4a", 0, 0, 0], ["Al", "4b", 0, 0, 0.5], [{"Te": 0.5, "S": 0.5}, "8d", 0.2487, 0.25, 0.125]], "relaxed_in": "r²SCAN+rVV10", "starting_structure": "one between the relaxed CuAlTe2 and CuAlS2, both begun in the structure of CuAlTe2, which is a calculated one from the Materials Project"}, "ground_state": {"method": "r²SCAN+rVV10", "program": "dft", "energy_above_hull_meV_per_atom": 56}, "notes_on_the_results": {"notes": ["The valence top has only 29% of its weight at Γ, unlike an end member's, so the gap counts as neither direct nor indirect. It may be narrower in a larger cell.", "The gap with spin–orbit coupling is HSE06's, less the 0.07 eV that the coupling takes from r²SCAN+rVV10's gap in this cell.", "The bowing has no value, since a band edge is unlike the end members'. Taken as they stand, the gaps would give 2.36 eV.", "The structure is the supercell's average, in CuAlTe2's symmetry, and the atoms lie up to 0.47 Å from its sites. A learned potential took the relaxation's first steps, and DFT finished it."]}, "run_times": {"this_property": ["r²SCAN+rVV10 single point, 4 runs (8 atoms): from 4 s (32 k-points) to 13 s (96 k-points) on 4 vCPUs (AMD EPYC), summing to 31 s.", "r²SCAN+rVV10 relaxation (8 atoms, 75 k-points, 5 steps): 21 s on 4 vCPUs (AMD EPYC).", "r²SCAN+rVV10 single point with band energies, 3 runs (8 atoms): from 8 s (75 k-points, bands at 30 k-points) to 10 s (75 k-points, bands at 49 k-points) on 4 vCPUs (AMD EPYC), summing to 26 s.", "r²SCAN+rVV10+SOC single point with band energies, 2 runs (8 atoms): 22 s (12 k-points, bands at 3 k-points) and 31 s (32 k-points, bands at 9 k-points) on 4 vCPUs (AMD EPYC).", "r²SCAN+rVV10+SOC single point with band energies (8 atoms, 32 k-points, with a search for the band edges over many further k-points): 13 s on 16 vCPUs (AMD EPYC).", "The learned potential PET-MAD, first guess at the structure, which DFT may not use (8 atoms): 13 s on 4 vCPUs (AMD EPYC).", "r²SCAN+rVV10 single point, 3 runs (8 atoms): from 9 s (75 k-points, spin-polarised) to 9 s (96 k-points) on 4 vCPUs (AMD EPYC), summing to 27 s.", "r²SCAN+rVV10 relaxation (8 atoms, 75 k-points, 5 steps): 11 s on 4 vCPUs (AMD EPYC).", "r²SCAN+rVV10 relaxation (96 atoms, 2×2×2 k-mesh, 5 steps): 1.7 min on 16 vCPUs (AMD EPYC).", "r²SCAN+rVV10 single point with band energies, 3 runs (8 atoms): from 7 s (75 k-points, bands at 11 k-points) to 12 s (75 k-points, bands at 61 k-points) on 4 vCPUs (AMD EPYC), summing to 26 s.", "r²SCAN+rVV10 single point with band energies (96 atoms, 1 k-point, bands at 5 k-points): 47 s on 16 vCPUs (AMD EPYC).", "The learned potential PET-MAD, relaxations of the shaken end members, with the choice of their supercell (96 atoms): 69 s on 4 vCPUs (AMD EPYC).", "HSE06 single point with band energies, 2 runs (8 atoms, bands at 3 k-points): 37 s (12 k-points) and 43 s (75 k-points) on 16 vCPUs (AMD EPYC).", "HSE06 single point with band energies, 2 runs (8 atoms, bands at 3 k-points): 11 s (12 k-points) and 13 s (75 k-points) on 16 vCPUs (AMD EPYC).", "icet and the learned potential PET-MAD, search for a special quasirandom structure, and its relaxation to start DFT from (96 atoms): 69 s on 4 vCPUs (AMD EPYC).", "r²SCAN+rVV10+SOC single point with band energies (8 atoms, 12 k-points, bands at 3 k-points): 13 s on 4 vCPUs (AMD EPYC).", "r²SCAN+rVV10+SOC single point with band energies (96 atoms, 1 k-point, bands at 1 k-point): 68 s on 16 vCPUs (AMD EPYC).", "HSE06 single point with unfolded bands (96 atoms, 1 k-point, bands at 2 k-points): 17 min on 32 vCPUs (AMD EPYC).", "Together these used 11 vCPU-hours.", "Of these, the runs added for a random alloy's supercell (methods run: r²SCAN+rVV10, a learned potential, HSE06, r²SCAN+rVV10+SOC) used 11 vCPU-hours.", "A calculation may also rest on runs that weren't added for it.", "Its runs, timed or not, include those on its pure end members."]}}